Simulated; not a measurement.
{"formula": "Sr3CaHf4O12", "space_group": "Pm", "property": "point defect", "of": {"defect": "Fe on Hf's site", "site": ["Hf", "2c", 0.4928, 0.2525, 0.9738]}, "method": {"name": "r²SCAN supercell at one k-point, searched from several starting structures in PBEsol, relaxed in VASP, given its energies by single points in our DFT code, corrected for its size, and set against HSE06's band edges", "program": "VASP 6.6.1 for the supercells' structures, with our DFT code for their energies, our DFT code for the band edges and the permittivity, and pydefect 0.10.1 for the correction", "known_error": "Twenty-nine levels of Ti to Cu, nearly all in tetrahedral semiconductors, were 0.2 eV from measured ones on average, but both in gaps of over 3.5 eV were 0.8 too high; formation energies were 0.5 eV off for Schottky and Frenkel pairs, nearly all in halides, and a like calculation of neutral oxygen vacancies was 0.8 eV off. All those tests but the oxygen vacancies' had VASP's energies for the supercells, and not our DFT code's. The cells weren't relaxed again in our DFT code, which would usually change the energies only slightly. A capture's relaxation and emission peak are more sensitive to that."}, "notes": ["Where Fe has a partly filled d or f shell, its levels are less sure, since r²SCAN misplaces such a shell.", "The remaining notes are on the crystal's structure and ground state.", "The gap in r²SCAN is typically 20 to 30% too narrow, by our tests."], "caution": "Some of these results are doubtful; see the notes after them.", "structure": {"cell": {"a": 5.718, "b": 8.121, "c": 5.782, "beta": 90.16}, "sites": [["Sr", "1a", 0, 0, 0], ["Sr", "1a", 0.4846, 0, 0.507], ["Sr", "1b", 0.4981, 0.5, 0.4436], ["Ca", "1b", 0.9856, 0.5, 0.9306], ["Hf", "2c", 0.4928, 0.2525, 0.9738], ["Hf", "2c", 0.9938, 0.2519, 0.4712], ["O", "1a", 0.5635, 0, 0.9655], ["O", "1a", 0.9202, 0, 0.4485], ["O", "1b", 0.0655, 0.5, 0.5124], ["O", "1b", 0.3994, 0.5, 0.9856], ["O", "2c", 0.2092, 0.2093, 0.757], ["O", "2c", 0.2846, 0.2158, 0.2631], ["O", "2c", 0.7085, 0.2872, 0.6882], ["O", "2c", 0.7877, 0.3009, 0.1794]], "relaxed_in": "r²SCAN", "starting_structure": "a calculated one from the Materials Project"}, "values": {"host_band_gap_eV": 5.91, "stable_charges": [1, 0, -1, -2], "transition_levels": [{"charges": "+1/0", "above_valence_band_eV": 1.85, "below_conduction_band_eV": 4.05}, {"charges": "0/-1", "above_valence_band_eV": 1.94, "below_conduction_band_eV": 3.97}, {"charges": "-1/-2", "above_valence_band_eV": 4.17, "below_conduction_band_eV": 1.74}], "formation_energy_with_fermi_level_at_valence_band_top_eV": {"+1": -0.85, "0": 1.0, "-1": 2.94, "-2": 7.11, "-3": 13.03}, "formation_energy_with_fermi_level_in_mid_gap_eV": -0.02, "growth_for_these_energies": {"favours_the_defect": "most", "chemical_potentials_from_elements_at_0_K_eV": {"Fe": -2.6, "Hf": -9.42}, "in_equilibrium_with": ["the phases into which the crystal would decompose, in its place", "O₂ gas at 1000 K and 1 bar", "solid CaHfO₃ from the Materials Project", "solid Ca₂Fe₂O₅ from the Materials Project"]}, "unpaired_electrons": {"+1": 3, "0": 4, "-1": 5, "-2": 4}, "capture_of_a_carrier": {"charge_before": 0, "captures": "electron", "zero_phonon_line_eV": 3.97, "relaxation_energy_eV": 1.2, "mean_phonon_energy_meV": 75, "huang_rhys_factor": 16.1, "classical_barrier_to_nonradiative_capture_eV": 1.59, "emission_peak_if_radiative_eV": 2.77, "emission_width_at_300_K_eV": 0.75}}, "ground_state": {"method": "r²SCAN", "program": "our DFT code", "energy_above_hull_meV_per_atom": 8, "magnetic_order": "none"}, "notes_on_the_results": {"notes": ["Charges from +2 to −4 were calculated, in a supercell of 80 atoms whose images lie 11.4 Å apart. There, at one mean-value k-point, away from Γ, VASP relaxed 37 defect structures with PBEsol, and then, with r²SCAN, the best at each charge that the defect held. A relaxation stops, often at its first step in the second functional, once it is predicted to gain under 4 meV more in the first or 8 meV in the second, and that gain is counted. One that runs out of steps may have up to 50 meV left. The size correction (after Kumagai and Oba) uses a static permittivity of 26 to 33 by axis. Of two sites it is on the one that is lowest at a charge of −2, by 0.01 eV in PBEsol. Its other charges were started only there, and on another site its levels may differ.", "Aligned by the mean electrostatic potential, HSE06's valence-band top lies 0.75 eV below r²SCAN's, and its conduction-band bottom 0.29 eV above r²SCAN's, whose gap is 4.87 eV with the supercell's settings. These values leave out spin–orbit coupling, which narrows the ground state's gap by 0.09 eV. Unless it is said below, a deep level stays put while those edges move, so its depth changes by that edge's shift.", "The formation energies and levels are from single points in our DFT code with r²SCAN, at the same k-point, on the structures that VASP relaxed: the perfect cell's and the defect's at charges of +2, +1, 0, −1, −2 and −3. The elements' energies are our DFT code's too, as the chemical potentials are. The structures, the spins, the orbitals that decide which states count and the relaxation that follows a capture are VASP's. So are r²SCAN's own gap and band edges above.", "At a charge of −2, with four unpaired electrons and 92% of the atoms' spin on one Fe, it has 6 O at 2.11 to 2.17 Å, where Hf had 6 O at 2.08 Å. At a charge of −1, with five unpaired electrons and 84% of the atoms' spin on one Fe, it has 6 O at 2.05 to 2.09 Å, where Hf had 6 O at 2.08 Å. At a charge of 0, with four unpaired electrons and 87% of the atoms' spin on one Fe, it has 6 O at 1.87 to 2.15 Å, where Hf had 6 O at 2.08 Å. At a charge of +1, with three unpaired electrons and 89% of the atoms' spin on one Fe, it has 6 O at 1.89 to 1.96 Å, where Hf had 6 O at 2.08 Å.", "These energies put the crystal 8 meV per atom above its competing phases of other formulas, which is within the functional's error, so it is taken as level with them, which narrows the chemical potentials' range or fixes them.", "At a charge of 0 the defect can capture an electron from the conduction-band bottom, which frees 3.97 eV. The atoms then move, by 2.1 amu^½ Å in mass-weighted distance, and give 1.20 eV to phonons, so the emission peaks at 2.77 eV. Of that relaxation, 0.40 eV is the correction for the cell's size, mostly for the ions' polarisation beyond it. The motion and its forces are only those within the cell. By the forces that set off that motion, the phonons' mean energy is 75 meV, and so the Huang–Rhys factor is 16. That makes the band 0.71 eV wide at half its height in the cold, and 0.75 eV at 300 K. The two states' parabolas cross 1.6 eV up, which is the classical barrier to capture without light. Any error in HSE06's gap passes into these energies. Stiff modes rule the phonons' mean energy, so the Huang–Rhys factor is a lower bound. This isn't the light of a transition within Fe's own d or f shells, which wasn't calculated. In our tests in GaN, this method's emission peaks were 0.15 to 0.9 eV too low.", "These numbers aren't settled, and are only for information. With the Fermi level at the valence-band top, the formation energy came out at −0.83 eV at a charge of +2.", "O₂ is taken as no richer than at 1000 K and 1 bar, and all else is at 0 K. With the Fermi level less than 0.85 eV above the valence-band top, or less than 2.97 eV below the conduction-band bottom, its energy is below zero, so it would form until it had pushed the Fermi level back.", "The charge 0 is stable by only 0.04 eV, which is within this method's error, so it may not be stable at all. Only the nearest neighbours are listed, so longer bonds may be left out. HSE06 often makes so wide a gap too narrow, by a few tenths of an eV or, in the widest, by over 2 eV, so levels may lie further from one edge or both than is given, and one just inside the true gap may be missed. The edges' error also passes into the formation energies of charged states, and of those with a shallow or localised carrier."]}, "run_times": {"this_property": ["Our DFT code, r²SCAN single point (20 atoms, 36 k-points): 29 s on 4 vCPUs (Intel Xeon).", "Our DFT code, HSE06 single point with band energies (20 atoms, 24 k-points, bands at 1 k-point): 89 s on 16 vCPUs (Intel Xeon).", "Our DFT code, r²SCAN single point with band energies (20 atoms, 64 k-points, bands at 4 k-points): 43 s on 4 vCPUs (Intel Xeon).", "Our DFT code, r²SCAN DFPT Γ-point phonons, permittivity and Born charges with their ground state (20 atoms, 36 k-points, further k-points of its own for the field's response): 1.8 min on 16 vCPUs (Intel Xeon).", "pydefect, finite-size charge corrections, 39 runs: 1 to 4 s each on 4 vCPUs (AMD EPYC), summing to 89 s.", "Our DFT code, r²SCAN single point, 7 runs (80 atoms, 1 k-point): from 21 s to 2.3 min (spin-polarised, charged cell) on 4 vCPUs (Intel Xeon), summing to 9.8 min.", "Its runs, timed or not, include those on the perfect crystal, and any on an element, but not those behind its hull of competing phases."]}}